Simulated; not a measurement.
{"formula": "Hf6CoSi2", "space_group": "P-62m", "property": "electric field gradients and quadrupole couplings", "method": {"name": "r²SCAN", "program": "dft", "known_error": "In our tests on 74 crystals, 83 quadrupole couplings of various elements lay typically 10% from the measured ones, and within 25% four times in five, though small ones can be far off."}, "notes": ["The gradients are for atoms at rest. Vzz is the tensor's principal value of largest size. A coupling is the size of eQVzz/h, for the isotope's tabulated quadrupole moment Q (Stone, IAEA, INDC(NDS)-0833, 2021). A site's number counts its element's sites in the structure's order.", "Spin–orbit coupling is left out, which can move the gradients at and beside Hf. In our tests it moved some heavy elements' by next to nothing, and Bi's in Bi₂Se₃ by over half.", "The remaining notes are on the crystal's structure and ground state.", "r²SCAN puts the magnetic metals Cr, Fe and Co too low in energy beside many of their compounds, so one that has been made can seem unstable, most of all where that element is among its competing phases."], "caution": "Some of these results are doubtful; see the notes after them.", "structure": {"cell": {"a": 7.489, "c": 3.412}, "sites": [["Hf", "3f", 0.4081, 0, 0], ["Hf", "3g", 0.7494, 0, 0.5], ["Co", "1a", 0, 0, 0], ["Si", "2d", "1/3", "2/3", 0.5]], "relaxed_in": "r²SCAN", "starting_structure": "a calculated one from the Alexandria database"}, "values": {"sites": {"Hf1": {"Vzz_1e21_V_per_m2": 11.1, "asymmetry": 0.53, "isotope": "177Hf", "quadrupole_coupling_size_MHz": 904, "highest_NQR_line_MHz": 188}, "Hf2": {"Vzz_1e21_V_per_m2": -7.35, "asymmetry": 0.16, "isotope": "177Hf", "quadrupole_coupling_size_MHz": 599, "highest_NQR_line_MHz": 128}, "Co": {"Vzz_1e21_V_per_m2": 10.2, "asymmetry": 0.0, "Vzz_axis": "along c", "isotope": "59Co", "quadrupole_coupling_size_MHz": 103, "highest_NQR_line_MHz": 22.1}, "Si": {"Vzz_1e21_V_per_m2": 2.63, "asymmetry": 0.0}}}, "ground_state": {"method": "r²SCAN", "program": "dft", "energy_above_hull_meV_per_atom": 87, "magnetic_order": "none"}, "notes_on_the_results": {"notes": ["By Löwdin's projections, Co's d orbitals hold 7.88 electrons, and dxy + dx²−y² − (dxz + dyz)/2 − dz² is +0.06, with z along the axis of Vzz. These counts move charge from anions to cations, so they compare only between sites with like neighbours, and to about 0.03 electron. A positive imbalance makes Vzz more positive, but uneven p orbitals, which aren't counted, often outweigh it.", "At Hf1, Hf2 and Si, a coarser mesh of k-points may change the gradient by up to a quarter, or by 0.04 × 10²¹ V/m² where it is small."]}, "run_times": {"this_property": ["r²SCAN single point with electric field gradients (9 atoms, 2,904 k-points): 22 s on 16 vCPUs (AMD EPYC).", "r²SCAN single point with electric field gradients (9 atoms, 1,539 k-points): 2.0 min on 4 vCPUs (Intel Xeon).", "r²SCAN single point (9 atoms, 735 k-points): 86 s on 4 vCPUs (Intel Xeon).", "Together these used 20 vCPU-minutes."]}}